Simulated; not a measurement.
{"fragment": "PH2", "formula": "PH2", "face": "Ir(111)", "about": "Part of a network of reactions for the thermal atomic layer deposition of Ir on itself. The slab was cut from the crystal at rev-vdW-DF2's lattice (a = 3.859 Å), and is 11.1 Å thick, with its lowest 67% of atoms held. In rev-vdW-DF2's tests of this slab with Cl, CO and an adatom, a finer k-mesh than the energies' moved an energy of adsorption by up to 0.02 eV (1.0%), a wider cell (where the site was the same) by 0.05 eV (2.3%), and more held layers by 0.06 eV (2.9%), where the percentages are of those energies' mean size.", "method": "Plane-wave PAW DFT. rev-vdW-DF2 made the structures and vibrations, from starts that learned potentials proposed, and r²SCAN+rVV10, optB88-vdW and RPBE are single points on those structures. optB88-vdW is close kin to rev-vdW-DF2, so their agreement shows little, and RPBE has no dispersion, so it binds large fragments too weakly. A star marks what is adsorbed. Each fragment is alone in its cell on a clean face, where a film that grows is crowded and rough. Energies are electronic, with no zero-point energy unless they say so. The slab is Ir96, with its lowest 64 atoms held, in a cell of 1.03 nm² by 27.5 Å, with a dipole correction. Its k-mesh is 2×2 shifted for structures and 3×3 shifted for energies, which are extrapolated from a Gaussian smearing of 0.2 eV. Each energy had a search for lower electronic states. rev-vdW-DF2's also tested for a magnet, and the other methods have spin only where it found one. Free molecules and solids were relaxed in rev-vdW-DF2 too, in cells and meshes of their own, and each method has one cutoff for them and the slab. Atoms count as bonded within 1.22 times the sum of their covalent radii plus 0.1 Å, and hollows of different stacking aren't told apart. Wavenumbers are with the slab held still, so by the reduced mass the stretch of a bond to one of its atoms is too low, by up to about half where that atom is much the lighter.", "search": "The learned potential PET-MAD relaxed 32 starts, which were made by docking it at random sites. It then tried 16 changes to the lowest. Another learned potential relaxed 96 more starts. DFT relaxed 2 of the proposed structures.", "known_errors": ["Against 9 binding energies of H, O and small molecules on Ru, Rh and Ir, derived from measurements, the mean absolute error was 0.33 eV (29% of the mean size) in rev-vdW-DF2, 0.49 (43%) in r²SCAN+rVV10, 0.33 (29%) in optB88-vdW and 0.29 (25%) in RPBE. In rev-vdW-DF2, all of them were too strong. RPBE's error is mostly that of NH₃ and two alkanes, which it binds too weakly or not at all. In rev-vdW-DF2, 7 differences between them of over 0.2 eV (0.61 on average) were 25% off, and 100% had the right sign. So rev-vdW-DF2 missed our pass mark (0.2 eV and 25%, with differences under 50% off and 85% right in sign). Trends between faces are barely tested. No measured case had a halogen, a precursor or a large ligand, or was on Mo or a compound.", "A random 75 early fragments were searched again, about three times as hard and from another seed. In rev-vdW-DF2 that found a state over 0.1 eV lower (3% of a mean formation energy) in 6 of them, by at most 0.8 eV. The larger ones among them had had about 50 to 65 starts on PET-MAD, where later ones have 112."], "first_starts_that_became_something_else_on_PET-MAD": {"2 H* + P*": 17}, "formation_energy_eV": {"reaction": "PH3(g) → PH2* + 0.5 H2(g)", "rev-vdW-DF2": -2.17, "r²SCAN+rVV10": -2.5, "optB88-vdW": -2.08, "RPBE": -1.59, "range": "0.91 eV, 44% of their mean size (0.42 eV without RPBE)", "signs": "agree"}, "in_rev-vdW-DF2": {"bonded": "P to 2 Ir", "bonds_to_the_slab_Å": {"P1–Ir(s)": [2.28, 2.28]}, "own_bonds_Å": {"P1–H2": 1.42, "P1–H3": 1.42}, "bader_charge_e": 0.25, "bader_charges_e": {"P1": 1.13, "H2": -0.44, "H3": -0.44}, "work_function_eV": {"clean": 5.75, "with_it": 5.22}, "d_band_centre_of_the_bonded_atoms_when_clean_eV": -2.13, "largest_move_of_a_slab_atom_Å": 0.12, "wavenumbers_cm-1": "106 260 370 523 542 596 1065 2302 2317", "structure_Å": "P1 0.00 0.00 1.91; H2 0.00 -1.09 2.82; H3 0.00 1.10 2.81; Ir(s) -1.41 0.01 0.11; Ir(s) 1.41 0.00 0.11"}, "run_times": ["a search for a fragment's poses with the learned potential PET-MAD (99 atoms): 213 s on 16 vCPUs (AMD EPYC).", "relaxations with a learned potential, and not DFT (99 atoms): 13 s on one shared H100.", "rev-vdW-DF2 relaxation of a slab, 3 runs (96 to 99 atoms): 58 to 235 s each on 16 vCPUs (AMD EPYC).", "rev-vdW-DF2 single point on a slab, with a search for lower electronic states, 3 runs (96 to 99 atoms): 30 to 1,046 s each on 16 vCPUs (AMD EPYC).", "r²SCAN+rVV10 single point on a slab, with a search for lower electronic states, 2 runs (96 to 99 atoms): 206 to 428 s each on 16 vCPUs (AMD EPYC).", "optB88-vdW single point on a slab, with a search for lower electronic states, 2 runs (96 to 99 atoms): 52 to 88 s each on 16 vCPUs (AMD EPYC).", "RPBE single point on a slab, with a search for lower electronic states, 2 runs (96 to 99 atoms): 39 to 78 s each on 16 vCPUs (AMD EPYC).", "rev-vdW-DF2 force constants of an adsorbate by finite differences in the DFT code (99 atoms): 458 s on 16 vCPUs (AMD EPYC)."]}